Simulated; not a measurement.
{"formula": "Ba8InGa2", "space_group": "C2/m", "property": "magnetic ground state among collinear orders", "method": {"name": "r²SCAN", "program": "dft", "known_error": "On metals with no moment on V to Ni or in an f shell in our tests, it told rightly whether a magnet has a net moment or is an antiferromagnet in 4 of 7, gave moments to 7 of 18 that have no magnetic order, and made weak magnets' moments several times too large. Its competing phases and elements may have used any of our builds. Put on one zero, their energies agreed within 0.13 meV per atom in nine of ten, but about one magnetic run in fifty ended in another state."}, "notes": ["The moments are spins alone, and a site's is that within a sphere whose radius is about 0.4 of its atom's shortest bond.", "A label such as Ba1 counts that element's sites, in the structure's order.", "The polarisation is averaged over about 0.1 eV."], "caution": "Some of these results are doubtful; see the notes after them.", "values": {"magnetic_order": "ferromagnetic", "kind_of_order_is_decided_in_this_method": true, "net_moment_μB_per_formula_unit": 1.01, "magnetisation_T": 0.024, "site_moments_μB": {"Ba1": 0.11, "Ba3": 0.04, "Ba4": 0.06, "In": -0.24, "Ga": -0.12}, "spin_polarisation_at_fermi_level_percent": 83, "list_of_orders": [{"order": "parallel spins", "energy_meV_per_magnetic_atom": 0}, {"order": "spins opposed in none of the In–In pairs at 5.96 Å, none at 8.36 Å and half at 10.88 Å", "energy_meV_per_magnetic_atom": 11.5}, {"order": "spins opposed in none of the In–In pairs at 5.96 Å, none at 8.36 Å and all at 10.88 Å", "energy_meV_per_magnetic_atom": 19.9}, {"order": "spins opposed in none of the In–In pairs at 5.96 Å, all at 8.36 Å and none at 10.88 Å", "energy_meV_per_magnetic_atom": 33}, {"order": "spins opposed in all of the In–In pairs at 5.96 Å, all at 8.36 Å and half at 10.88 Å", "energy_meV_per_magnetic_atom": 50}]}, "structure": {"cell": {"a": 20.917, "b": 5.961, "c": 8.364, "beta": 109.36}, "sites": [["Ba", "4i", 0.1, 0, 0.4526], ["Ba", "4i", 0.1718, 0, 0.9633], ["Ba", "4i", 0.3015, 0, 0.6893], ["Ba", "4i", 0.466, 0, 0.2116], ["In", "2a", 0, 0, 0], ["Ga", "4i", 0.315, 0, 0.3043]], "relaxed_in": "r²SCAN", "starting_structure": "a calculated one from the Alexandria database"}, "ground_state": {"method": "r²SCAN", "program": "dft", "energy_above_hull_meV_per_atom": 10}, "notes_on_the_results": {"notes": ["By their coarse meshes of k-points, the list's energies can be several meV off.", "DFT often gives a metal weak moments that the real one lacks, so this one's may not be real.", "This is the lowest state found from eight collinear starts. The list's distances and energies, per In, are from rougher runs with fewer k-points, on the structure relaxed from parallel spins. With the two compared states relaxed and with the full k-points, the best other state of short period (spins opposed in none of the pairs at 5.96 Å, none at 8.36 Å and all at 10.88 Å) lies 22 meV per In higher. Most of the moment lies outside the spheres of the atoms that count as magnetic, so these energies aren't couplings between those atoms' spins. An order that turns over less often, as with two layers up and two down, or unevenly, as with one spin in four, lies closer to parallel spins, at +12.4 meV per In with the full k-points, but isn't counted as the best other state. The list leaves out further states, from +38 up."]}}